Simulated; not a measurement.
{"title": "On bare Cr₂O₃(01-12), MoF₆ converts the oxide: one Cr atom leaves with F ligands, and the rest of the reagent stays", "sort": "conversion", "process": "A model of a step in thermal atomic layer etching. Materials and reagents are varied systematically, so this pair needn't be a known or workable etch.", "surface": "bare Cr₂O₃(01-12). The reacting atom is one of the top Cr atoms, chosen for its low coordination. It starts with 5 O as neighbours.", "notation": "Each energy is that of its equation's right side less the left, so it's negative where energy is released. What isn't in square brackets is a gas.", "series": [{"series": "On oxides, MoF₆ converts the oxide: a metal atom leaves with F ligands, and the rest of the reagent stays", "what_changes": "the surface", "here": "bare Cr₂O₃(01-12)"}, {"series": "On bare Cr₂O₃(01-12), a reagent converts the oxide: one Cr atom leaves with F ligands, and the rest of the reagent stays", "what_changes": "the reagent", "here": "MoF₆"}], "method": {"slab": "The slab was cut from the crystal, at r²SCAN+rVV10's lattice, as a stoichiometric and nonpolar one whose ending the learned potential PET-MAD chose. Both its sides were relaxed in r²SCAN+rVV10 before its lowest atoms were held. Its ions start in high spin, in an antiferromagnetic order. The searches for lower electronic states keep that order, and no Hubbard U is used. For this record DFT relaxed all but the 40 held atoms of the slab's 150 (Cr₆₀O₉₀), in a periodic cell of 11.22 by 11.79 Å at 86° (1.32 nm²) that is 30 Å high.", "dft": "Plane-wave PAW DFT in our DFT code, with a cutoff of 570 eV (around which the plane waves fade out), the Γ point alone, Gaussian smearing of 0.02 eV and a dipole correction. Each gas is one molecule in a box, at the same cutoff. Structures were converged on r²SCAN+rVV10's own forces, to 0.03 eV/Å unless a doubt says otherwise, by our optimiser, in which a learned potential only chooses the next point. Each energy is then a single point with a search for lower electronic states, magnetic ones included. The values in HSE06-D3(BJ), rev-vdW-DF2, RPBE and ωB97M-V are such single points on r²SCAN+rVV10's structures, and not those methods' own minima or saddles. RPBE has no dispersion term, so can put a state that dispersion binds, as it does a large adsorbed molecule, far too high.", "search": "Each changed surface was searched with the potential PET-MAD-S 1.6, learned from r²SCAN without spin, with D3(BJ) added, in 432 relaxations from random starts, short hot dynamics, ligands placed anew and hops of anions. That potential was shown Ga in place of Cr. The lowest forms were then annealed and ranked again by a second learned potential, for further starts. Only forms in which every ligand is whole and bonded to some metal atom or the new centre, and no other metal atom has moved by over 1.6 Å, were counted. Those counts include a deeper search, from new starts and with more moves of anions, for the surface with 1 Mo in place of its Cr atom, and 3 F adsorbed. Molecules' shapes and spins were searched with the learned potential OrbMol-v2. DFT relaxed the lowest one or few of each, and its own lowest is given. A lower form may exist."}, "known_errors": ["This sort of step hasn't been checked against measurements on surfaces.", "A search with twice the effort and another seed led DFT to a form of one of the changed surfaces over 0.1 eV lower in 11 of 46 repeated cases (by up to 1.33 eV). Those repeats were made without any deeper search. On halides, slabs with 1.5 to 2.1 times the atoms changed 12 cases' energies by 0.076 eV on average (2.1% of their mean size), and by at most 0.22. VASP, on the same structures and where it found the same total moments, changed 26 cases' energies by 0.035 eV on average (1.3% of their mean size), and by at most 0.18. A finer k-mesh changed 24 cases' energies by 0.007 eV on average (0.2% of their mean size), and by at most 0.08.", "With two or more ligands on the atom, one search alone can miss a far lower form. ", "Molecules and crystals passed our check of the changes between like cases, against measured or tabulated enthalpies, which include the vibrations that these energies lack. r²SCAN+rVV10's mean errors, with their shares of the enthalpies' mean size, were 0.17 eV (5%) for 19 sublimations of halides, 0.10 eV (9%) for 13 gaseous dimers and adducts, 0.31 eV (33%) for 9 gas reactions that each exchange two to four F for Cl (half of it from InF₃ alone) and 0.33 eV (35%) for 4 reactions that form gaseous acetylacetonates. In the first two groups its values mostly lie above the enthalpies. On r²SCAN+rVV10's structures the four shares were 4, 8, 50 and 52% in HSE06-D3(BJ); 11, 10, 39 and 46% in rev-vdW-DF2; 43, 42, 41 and 53% in RPBE; 4, 5, 35 and 24% in ωB97M-V.", "Energies are electronic ones, extrapolated to no smearing, with no zero-point, thermal or entropy terms and no spin–orbit coupling. They hold for this slab and coverage, and the slab's size wasn't varied for this case.", "These are differences between minima. No barrier was calculated, nor any decomposition of the ligands, and each gas is the one written molecule, though some would condense or form larger ones.", "A conversion counts from the free reagent and the bare surface, so it includes the binding of all that stays. The merely adsorbed reagent may lie far lower, so a negative value doesn't show that the oxide is etched."], "values": [{"quantity": "energy of the conversion", "definition": "[the starting surface] + MoF₆ → [the surface with 1 Mo in place of its Cr atom, and 3 F adsorbed] + CrF₃", "eV": {"r²SCAN+rVV10": -0.5, "HSE06-D3(BJ)": -0.99, "rev-vdW-DF2": -0.5, "RPBE": -0.65}, "agreement": "The 3 methods with dispersion agree on the sign, and span 0.49 eV, or 98% of r²SCAN+rVV10's value. RPBE, without dispersion, has the same sign as r²SCAN+rVV10."}], "notes": ["In the converted surface, 1 F lies under the surface, and no way there was calculated. So that state's energy isn't that of binding on top.", "In the converted surface, 1 of the surface's own O has changed site. That state's energy includes this, on which the methods can differ much."], "states": {"about": "All of these are r²SCAN+rVV10's, unless a key names another method. An atom's number is its place in the cell, and a bonded neighbour is any atom within about 1.3 times the sum of the covalent radii. Atoms' moments are Hirshfeld's. A slab's gap and edges are those of the whole thin slab at its k-points, surface states and underside included, so they aren't the material's own. Where a molecule has no bound empty level, its LUMO is a state of its box. The dipole is the whole cell's, and is positive where its positive end is on top. Numbers differ from state to state. Positions are those of the reacting atom, its ligands and their bonded neighbours, or of the atoms around a vacancy, with the vacuum along +z.", "each": [{"state": "the starting surface", "formula": "Cr₆₀O₉₀", "bonded_neighbours_Å": {"Cr60": "O133 1.88, O130 1.92, O131 1.94, O117 1.98, O127 2.04"}, "bonds_that_tie_it_to_the_surface_Å": {"Cr60": [1.88, 1.92, 1.94, 1.98, 2.04]}, "bader_charges_e": {"Cr60": 1.8}, "moments_muB": {"cell": 0.0, "Cr60": 2.66, "sizes on the other Cr": "2.56 to 2.66"}, "gap_eV": {"r²SCAN+rVV10": 1.7, "HSE06-D3(BJ)": 3.54}, "band_edges_from_the_vacuum_eV": {"r²SCAN+rVV10": {"highest_filled": -5.16, "lowest_empty": -3.45}, "HSE06-D3(BJ)": {"highest_filled": -6.39, "lowest_empty": -2.85}}, "dipole_e_Å": 0.0, "positions_Å": "Cr60 1.31 7.80 14.93; O117 2.99 8.68 14.37; O127 2.21 6.06 14.37; O130 0.54 7.76 13.18; O131 -0.12 6.57 15.38; O133 0.35 9.36 15.38"}, {"state": "MoF₆", "formula": "MoF₆", "bonded_neighbours_Å": {"Mo1": "F5 1.83, F4 1.83, F7 1.83, F3 1.83, F6 1.83, F2 1.83"}, "bader_charges_e": {"Mo1": 3.25, "F7": -0.54}}, {"state": "the surface with 1 Mo in place of its Cr atom, and 3 F adsorbed", "formula": "Cr₅₉MoO₉₀F₃", "other_starts_relaxed_by_dft_lie_higher_by_eV": [0.1, 0.26, 0.53, 0.64, 0.92], "bonded_neighbours_Å": {"Mo150": "O129 1.67, O132 1.82, O130 1.88, O116 2.01, O126 2.11"}, "bonds_that_tie_it_to_the_surface_Å": {"Mo150": [1.82, 1.88, 2.01, 2.11]}, "ligands'_bonds_to_metal_atoms_Å": ["F: F151–Cr36 1.79", "F: F152–Cr33 1.78", "F: F153–Cr13 2.11, F153–Cr34 2.05, F153–Cr47 1.99, F153–Mo150 2.59"], "bader_charges_e": {"Mo150": 2.73, "F151": -0.68, "F152": -0.67, "F153": -0.78, "sum over the ligands": -2.13}, "moments_muB": {"cell": -3.0, "Mo150": 0.03, "sizes on the other Cr": "2.56 to 2.67"}, "gap_eV": {"r²SCAN+rVV10": 0.53, "HSE06-D3(BJ)": 1.99}, "band_edges_from_the_vacuum_eV": {"r²SCAN+rVV10": {"highest_filled": -6.12, "lowest_empty": -5.58}, "HSE06-D3(BJ)": {"highest_filled": -7.4, "lowest_empty": -5.41}}, "dipole_e_Å": -1.04, "positions_Å": "Cr13 0.32 5.74 13.64; Cr33 0.56 11.36 15.14; Cr34 -0.59 9.43 13.65; Cr36 -2.04 6.57 15.12; Cr47 1.23 7.38 11.29; O116 2.90 8.63 14.42; O126 2.18 6.12 14.42; O129 2.03 7.70 17.06; O130 -0.04 6.60 15.38; O132 0.42 9.27 15.38; Mo150 1.44 7.77 15.51; F151 -2.46 7.10 16.77; F152 0.10 11.83 16.80; F153 0.49 7.78 13.10"}, {"state": "CrF₃", "formula": "CrF₃", "bonded_neighbours_Å": {"Cr1": "F4 1.72, F2 1.72, F3 1.72"}, "bader_charges_e": {"Cr1": 1.84, "F2": -0.61, "F3": -0.61, "F4": -0.61}, "moments_muB": {"molecule": 3.0, "Cr1": 2.91}, "homo_lumo_gap_eV": {"r²SCAN+rVV10": 2.16, "HSE06-D3(BJ)": 4.72}, "positions_Å": "Cr1 7.87 8.10 8.32; F2 6.65 7.05 8.96; F3 9.36 8.30 9.16; F4 7.59 8.94 6.84"}]}, "run_times": ["r²SCAN+rVV10 relaxation in our DFT code, with the learned potential PET-MAD choosing the steps, 7 runs (150 to 153 atoms): 341 to 1,816 s each on 16 vCPUs (AMD EPYC, Intel Xeon).", "r²SCAN+rVV10 single point in our DFT code, with a search for lower electronic states, 7 runs (150 to 153 atoms): 132 to 400 s each on 16 vCPUs (AMD EPYC, AMD EPYC 9755, Intel Xeon, Intel Xeon 6975P-C).", "search for low forms with the learned potential PET-MAD and D3(BJ), 4 runs (152 to 153 atoms): 1,750 to 3,098 s each on 16 vCPUs (AMD EPYC, Intel Xeon).", "search for low forms with the learned potential PET-MAD and D3(BJ) (150 atoms): 2,952 s on 32 vCPUs (AMD EPYC).", "rev-vdW-DF2 single point in our DFT code, with a search for lower electronic states, 2 runs (150 to 153 atoms): 69 to 208 s each on 16 vCPUs (AMD EPYC, Intel Xeon).", "RPBE single point in our DFT code, with a search for lower electronic states, 2 runs (150 to 153 atoms): 64 to 107 s each on 16 vCPUs (AMD EPYC).", "HSE06-D3(BJ) single point in our DFT code, with a search for lower electronic states (150 atoms): 34 s on one H200.", "ωB97M-V single point in our DFT code, with a search for lower electronic states (150 atoms): 69 s on one H200.", "search for a molecule's low forms with the learned potential OrbMol-v2, 2 runs (4 to 7 atoms): 17 to 27 s each on 8 vCPUs (AMD EPYC, Intel Xeon).", "r²SCAN+rVV10 relaxation of a molecule in our DFT code, with the learned potential OrbMol-v2 choosing the steps, 2 runs (4 to 7 atoms): 21 to 58 s each on 16 vCPUs (AMD EPYC).", "r²SCAN+rVV10 single point of a molecule in our DFT code, with a search for lower electronic states, 2 runs (4 to 7 atoms): 43 to 62 s each on 8 vCPUs (AMD EPYC).", "rev-vdW-DF2 single point of a molecule in our DFT code, with a search for lower electronic states, 2 runs (4 to 7 atoms): 20 to 33 s each on 8 vCPUs (AMD EPYC).", "RPBE single point of a molecule in our DFT code, with a search for lower electronic states, 2 runs (4 to 7 atoms): 12 to 17 s each on 8 vCPUs (AMD EPYC).", "HSE06-D3(BJ) single point of a molecule in our DFT code, with a search for lower electronic states, 2 runs (4 to 7 atoms): 9 to 13 s each on one H200.", "ωB97M-V single point of a molecule in our DFT code, with a search for lower electronic states, 2 runs (4 to 7 atoms): 19 to 26 s each on one H200.", "anneals by molecular dynamics, and relaxations with a learned potential, and not DFT (153 atoms): 111 s on one shared H100.", "HSE06-D3(BJ) single point in our DFT code, with a search for lower electronic states (153 atoms): 35 s on one H100."]}